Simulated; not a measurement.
{"formula": "Ba4Bi2O9", "space_group": "P-1", "property": "Seebeck coefficient against doping and temperature", "of": {"carriers": "electrons"}, "method": {"name": "Boltzmann equation at a constant relaxation time, on r²SCAN's bands with spin–orbit coupling", "program": "The DFT code and BoltzTraP2 26.3.1", "known_error": "In our only tests with gaps over 1 eV in r²SCAN, on three oxides and TiCoSb, whose gaps reach 2.2 eV, it fell short of all 14 measured coefficients, typically by a third. Our checks add no k-points between the lines that a note describes, so a value can occasionally be off by several times what they show, above all where many bands cross near an edge, as in a supercell."}, "notes": ["Each mass is that of one parabolic band with as many electrons and the same conductivity or Seebeck coefficient.", "While one sign of carrier conducts, the coefficient depends on how the relaxation time changes with energy, and not on its length. The second set of values has scattering in proportion to the density of states, which in doped crystals missed measurements by more, nearly always falling short, and sometimes had the wrong sign.", "The highest power factor is sought among the dopings of 10¹⁷ to 10²¹ per cm³ that give the coefficient the carriers' own sign, and leave the Fermi level within 0.5 eV of the gap.", "Doping only moves the Fermi level in the static crystal's bands, which is crude at 10²¹ per cm³. Phonon drag and polarons are left out, and whether the crystal can be so doped or so heated isn't calculated.", "The remaining notes are on the crystal's structure and ground state.", "The gap in r²SCAN is typically 20 to 30% too narrow, by our tests."], "caution": "Some of these results are doubtful; see the notes after them.", "structure": {"cell": {"a": 6.242, "b": 8.797, "c": 11.012, "alpha": 113.94, "beta": 105.86, "gamma": 90.93}, "sites": [["Ba", "2i", 0.151, 0.3879, 0.3097], ["Ba", "2i", 0.1507, 0.9104, 0.3111], ["Ba", "2i", 0.3263, 0.3265, 0.6594], ["Ba", "2i", 0.4948, 0.7435, 0.9952], ["Bi", "1a", 0, 0, 0], ["Bi", "1c", 0, 0.5, 0], ["Bi", "2i", 0.3484, 0.8445, 0.6771], ["O", "2i", 0.0547, 0.7604, 1.0048], ["O", "2i", 0.0675, 0.8115, 0.5141], ["O", "2i", 0.1261, 0.9347, 0.8263], ["O", "2i", 0.2238, 0.425, 0.8883], ["O", "2i", 0.2553, 0.5732, 0.1871], ["O", "2i", 0.2858, 0.6229, 0.687], ["O", "2i", 0.3267, 0.112, 0.1364], ["O", "2i", 0.4318, 0.2324, 0.4375], ["O", "2i", 0.4349, 0.0906, 0.7291]], "relaxed_in": "r²SCAN", "starting_structure": "a guess, made by putting other elements into another crystal's structure, and relaxing or resizing it with learned potentials"}, "values": {"net_doping_per_cm3": [1e+18, 1e+19, 1e+20, 1e+21], "seebeck_coefficient_microvolt_per_K": {"300 K": [-474, -280, -116, -25], "600 K": [-574, -378, -192, -50], "900 K": [-627, -430, -238, -69]}, "seebeck_coefficient_with_scattering_by_density_of_states_microvolt_per_K": {"300 K": [-414, -221, -58, -34], "600 K": [-506, -310, -128, -61], "900 K": [-570, -373, -186, -80]}, "seebeck_coefficient_by_axis_microvolt_per_K": {"best conducting": {"300 K": [-485, -291, -130, -41], "600 K": [-600, -403, -219, -69], "900 K": [-656, -459, -266, -87]}, "second": {"300 K": [-472, -278, -113, 25], "600 K": [-561, -363, -174, 14], "900 K": [-598, -401, -205, -2]}, "third": {"300 K": [-454, -259, -82, 68], "600 K": [-522, -324, -129, 81], "900 K": [-554, -359, -159, 67]}}, "conductivity_over_relaxation_time_1e18_per_ohm_m_s": {"300 K": [0.03, 0.3, 2.6, 14], "600 K": [0.024, 0.24, 2.2, 13], "900 K": [0.02, 0.19, 1.8, 13]}, "conductivity_over_relaxation_time_by_axis_1e18_per_ohm_m_s": {"best conducting": {"300 K": [0.041, 0.41, 3.9, 32], "600 K": [0.038, 0.37, 3.6, 31], "900 K": [0.035, 0.35, 3.4, 31]}, "second": {"300 K": [0.029, 0.28, 2.5, 7.8], "600 K": [0.022, 0.21, 1.9, 6.8], "900 K": [0.016, 0.16, 1.4, 5.9]}, "third": {"300 K": [0.021, 0.2, 1.5, 1.2], "600 K": [0.013, 0.12, 0.96, 1.2], "900 K": [0.0077, 0.075, 0.62, 1.1]}}, "undoped_seebeck_coefficient_microvolt_per_K": {"900 K": -744}, "undoped_seebeck_coefficient_with_scattering_by_density_of_states_microvolt_per_K": {"900 K": -778}, "undoped_seebeck_coefficient_by_axis_microvolt_per_K": {"best conducting": {"900 K": -807}, "second": {"900 K": -734}, "third": {"900 K": -508}}, "undoped_conductivity_over_relaxation_time_1e18_per_ohm_m_s": {"900 K": 0.0017}, "undoped_conductivity_over_relaxation_time_by_axis_1e18_per_ohm_m_s": {"best conducting": {"900 K": 0.003}, "second": {"900 K": 0.0014}, "third": {"900 K": 0.00075}}, "undoped_carriers_of_each_sign_per_cm3": {"900 K": 8.3e+16}, "fermi_level_above_the_conduction_band_bottom_eV": {"300 K": [-0.08, -0.01, 0.07, 0.27], "600 K": [-0.22, -0.1, 0.04, 0.27], "900 K": [-0.39, -0.21, -0.02, 0.27]}, "conductivity_mass_in_electron_masses": {"300 K": [0.93, 0.94, 1.1, 2.1], "600 K": [1.2, 1.2, 1.3, 2.1], "900 K": [1.4, 1.4, 1.5, 2.2]}, "seebeck_mass_in_electron_masses": {"300 K": [0.86, 0.87, 0.93, 0.85], "600 K": [0.94, 0.94, 0.97, 0.84], "900 K": [0.95, 0.95, 0.95, 0.79]}, "highest_power_factor_over_relaxation_time_1e10_W_per_m_K2_s": {"300 K": 3.6, "600 K": 8.3, "900 K": 12}, "doping_at_that_power_factor_per_cm3": {"300 K": 7e+19, "600 K": 2e+20, "900 K": 2e+20}, "seebeck_coefficient_at_that_power_factor_microvolt_per_K": {"300 K": -136, "600 K": -157, "900 K": -172}, "gap_of_these_bands_eV": 1.39}, "ground_state": {"method": "r²SCAN", "program": "dft", "energy_above_hull_meV_per_atom": 0, "magnetic_order": "none"}, "notes_on_the_results": {"notes": ["The bands have a gap of 1.39 eV, against a gap of 1.36 eV without spin–orbit coupling.", "Within 0.3 eV of their bottom, the conduction bands have minima at Γ (one valley).", "The sums count the calculated bands' states within 1.2 eV of the band edges, with BoltzTraP2's limit on the Fermi function's argument (fd._FD_XMAX) set to 60. For the second set, our script finds the mean squared velocity at each energy in bins of 0.005 meV, on up to eight randomly shifted k-meshes.", "BoltzTraP2 interpolated the bands from 350 k-points that symmetry leaves distinct, and misses further points near the edges by about 1 meV. The crystal's lattice planes lie up to 9.6 Å apart, so each k-point near a band edge was put on a line of 12 across the zone, at right angles to those planes. As a check, the sums were repeated with lines of half as many, and with a Fourier series that is smoother from one line to the next, each time with other random shifts. That changes the given tables of Seebeck coefficients and conductivities by 2% or less, with a coefficient's size taken as at least 86 μV/K and at most 500.", "The undoped values hang on the gap, and the coefficient above all on the assumption that electrons and holes have the same relaxation time. At 900 K they hold only for a perfect crystal, since a real one's defects can outnumber so few carriers. At 300 and 600 K so few carriers cross the gap that they aren't given.", "The values without an axis are for grains of all orientations side by side. In so low a symmetry the axes are the conductivity's principal ones, which are found anew at each doping and temperature. It can conduct under 5% as well along the third as it does at best, so the coefficient there is of little use, and a few carriers of the other sign can set it."]}, "run_times": {"this_property": ["r²SCAN+SOC single point with band energies, 2 runs (30 atoms, 20 k-points): 61 s (bands at 43 k-points) and 1.7 min (bands at 99 k-points) on 16 vCPUs (AMD EPYC).", "r²SCAN+SOC single point with band energies, 2 runs (30 atoms, 20 k-points, bands at 121 k-points): 5.5 to 8.7 min each on 16 vCPUs (Intel Xeon).", "BoltzTraP2, band interpolation and Boltzmann transport, 3 runs (30 atoms, 29 bands): from 18 s (350 irreducible k-points) to 21 s (176 irreducible k-points) on 4 vCPUs (AMD EPYC), summing to 59 s.", "BoltzTraP2, band interpolation and search for valleys (30 atoms, 29 bands, 114 irreducible k-points): 2 s on 4 vCPUs (Intel Xeon).", "Together these used 4.6 vCPU-hours."]}}